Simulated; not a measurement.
{"formula": "CaMg2SbN", "space_group": "P4/mmm", "property": "Mössbauer parameters", "of": {"nucleus": "121Sb"}, "method": {"name": "r²SCAN", "program": "dft", "known_error": "In our tests its isomer shifts missed 16 measured ones by 0.5 mm/s on average, and its quadrupole couplings missed 83 measured ones of various elements, three of them Sb's, by 10% in the median."}, "notes": ["The parameters are for atoms at rest. Velocities are for the γ ray of 37.13 keV. The coupling is eQVzz, for the ground level's tabulated quadrupole moment Q of −543 mb (Stone, IAEA, INDC(NDS)-0833, 2021).", "The isomer shift is against InSb, from the density at the nucleus by a straight line that is fitted to the measured shifts of 16 sites. In our tests that line put InSb itself at +0.47 mm/s, and not at zero. How well it ranks similar crystals hasn't been tested.", "Spin–orbit coupling is left out, which can move the gradients at and beside Sb. In our tests it moved some heavy elements' by next to nothing, and Bi's in Bi₂Se₃ by over half.", "The remaining notes are on the crystal's structure and ground state.", "The ground state's two gaps alone don't show whether spin–orbit coupling has inverted the bands.", "With spin–orbit coupling a gap in r²SCAN is usually too narrow, unless the bands are inverted, so it needn't be nearer the real one than the gap without."], "caution": "The crystal's structure or ground state is in some doubt; see the notes after the results.", "values": {"sites": {"Sb": {"isomer_shift_mm_per_s": 1.47, "quadrupole_coupling_mm_per_s": -7.99, "Vzz_1e21_V_per_m2": 18.2, "asymmetry": 0, "Vzz_axis": "along c"}}}, "structure": {"cell": {"a": 4.39, "c": 4.815}, "sites": [["Ca", "1a", 0, 0, 0], ["Mg", "2e", 0, 0.5, 0.5], ["Sb", "1c", 0.5, 0.5, 0], ["N", "1b", 0, 0, 0.5]], "relaxed_in": "r²SCAN", "starting_structure": "a calculated one from the Alexandria database"}, "ground_state": {"method": "r²SCAN", "program": "dft", "energy_above_hull_meV_per_atom": 85, "magnetic_order": "none"}, "notes_on_the_results": {"notes": ["By Löwdin's projections, Sb's valence shell holds 1.65 s and 4.59 p electrons, of which the p orbital along the axis of Vzz holds 1.55 electrons, and the two across it 1.52 each on average. These counts move charge from anions to cations, so they compare only between sites with like neighbours, and to about 0.03 electron. In our tests an imbalance of under 0.2 electron followed the gradient poorly. In a few test crystals an s electron was worth about −19 mm/s of shift, and a p electron +1.", "The remaining notes are on the crystal's structure and ground state.", "In r²SCAN, a gap as narrow as this crystal's is often half the real one, or less."]}, "run_times": {"this_property": ["r²SCAN single point with electric field gradients (5 atoms, 392 k-points): 6 s on 4 vCPUs (AMD EPYC).", "r²SCAN single point (5 atoms, 392 k-points): 6 s on 4 vCPUs (AMD EPYC).", "Together these used 48 vCPU-seconds."]}}